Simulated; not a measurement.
{"formula": "K3GdBr6", "space_group": "C2", "property": "magnetic ground state among collinear orders", "method": {"name": "r²SCAN+rVV10", "program": "dft", "known_error": "On compounds whose moments are Gd's in our tests, it told rightly whether a magnet has a net moment or is an antiferromagnet in 74 of 88, and gave a net moment to 14 of the 68 antiferromagnets. Its competing phases and elements may have used any of our builds. Put on one zero, their energies agreed within 0.13 meV per atom in nine of ten, but about one magnetic run in fifty ended in another state."}, "notes": ["The moments are spins alone, and a site's is that within a sphere whose radius is about 0.4 of its atom's shortest bond.", "The gap of a halide in r²SCAN+rVV10 is typically 25 to 35% too narrow, by our tests."], "caution": "Some of these results are doubtful; see the notes after them.", "values": {"magnetic_order": "ferromagnetic", "kind_of_order_is_decided_in_this_method": false, "net_moment_μB_per_formula_unit": 7.0, "magnetisation_T": 0.21, "site_moments_μB": {"Gd": 6.97}}, "structure": {"cell": {"a": 8.008, "b": 13.444, "c": 7.681, "beta": 110.86}, "sites": [["K", "2a", 0, 0, 0], ["K", "2a", 0, 0.324, 0], ["K", "2b", 0, 0.8437, 0.5], ["Gd", "2a", 0, 0.6581, 0], ["Br", "4c", 0.2075, 0.6615, 0.7689], ["Br", "4c", 0.2223, 0.8084, 0.2252], ["Br", "4c", 0.2287, 0.5103, 0.2281]], "relaxed_in": "r²SCAN+rVV10", "starting_structure": "a calculated one, made by putting other elements into a structure from the Materials Project or the Crystallography Open Database and relaxing it with the learned potential PET-OMat"}, "ground_state": {"method": "r²SCAN+rVV10", "program": "dft", "energy_above_hull_meV_per_atom": 60}, "notes_on_the_results": {"notes": ["The magnetic order is undecided, since the lowest states are too close to rank with confidence. One of them has opposed spins and no net moment, and the values are for another. The spins lie 7.7 Å or more apart and hardly couple, so they would be paramagnetic at all but the lowest temperatures.", "This is the lowest state found from six collinear starts. With the full k-points, and relaxed only where that promised a gain, the best other state, in which the share of Gd–Gd pairs that are opposed is none at 7.68 Å and half at 7.82 Å, lies within 0.1 meV per Gd of it."]}}